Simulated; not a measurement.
{"formula": "Ba(IO3)2·H2O", "space_group": "C2/c", "property": "the elastic constants, and the bulk, shear and Young's moduli, in a hybrid", "method": {"name": "small strains in a hybrid, starting from the crystal as relaxed in B3LYP", "program": "dft", "run_in": "B3LYP", "in_general": "The crystal is strained slightly along each independent direction, in the hybrid that relaxed it and its own magnetic order. Each cell's atoms are relaxed on a coarse k-mesh, and r²SCAN's change of stress on a fine one corrects for that, except in a magnetic or correlated insulator, or where a strain nearly closes r²SCAN's gap. The moduli are Hill's means at 0 K. The DFT code relaxes the crystal and each strained cell's atoms, and gives the stresses. Our own scripts combine them and fit the constants."}, "structure": {"cell": {"a": 13.707, "b": 8.312, "c": 9.051, "beta": 131.26}, "sites": [["Ba", "4e", 0, 0.1465, 0.25], ["H", "8f", 0.0313, 0.2487, 0.8612], ["I", "8f", 0.1841, 0.4725, 0.6956], ["O", "4e", 0, 0.8188, 0.25], ["O", "8f", 0.0863, 0.3448, 0.0889], ["O", "8f", 0.1538, 0.0529, 0.6368], ["O", "8f", 0.179, 0.409, 0.4991]], "relaxed_in": "B3LYP", "starting_structure": "a measured one from the Crystallography Open Database"}, "values": {"bulk_modulus_in_GPa": null, "shear_modulus_in_GPa": null, "Young's_modulus_in_GPa": null}, "notes_on_the_results": {"notes": ["There are no elastic constants in B3LYP. The strained cells are first relaxed in r²SCAN, from B3LYP's structure. There a strain of about 1% moves atoms by up to 0.17 Å, too far for the stresses to be taken as linear in it. So in that functional, and at that lattice, the crystal is very soft along that motion, or unstable. Atoms of the site O1 move furthest, one of them roughly along [101], under the strain ε₅ = +1.5%, ε₆ = −1.5% (x along a and y in the plane of a and b)."]}, "run_times": {"this_calculation": ["r²SCAN relaxation in a fixed cell for the elastic constants, 9 runs (24 atoms, 60 k-points): from 15 s (7 steps) to 40 s (9 steps) on 16 vCPUs, summing to 3.7 min."]}}